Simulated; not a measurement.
{"formula": "Li2PuSnBr8", "space_group": "P-1", "property": "relaxed structure and formation energy", "method": {"name": "r²SCAN+rVV10", "program": "dft", "known_error": "On compounds of Pa to Cm in our tests, with or without rVV10, it missed over 50 measured formation enthalpies by 0.07 to 0.08 eV per atom and 147 volumes by 2.2% on average."}, "notes": ["A learned potential took the relaxation's first steps, and DFT finished it. No distortion of lower symmetry was looked for, except any that an order of spins or orbitals brings, so the crystal may be unstable against one.", "The values with spin–orbit coupling rest on a further run, with no atom moved and the spins started along c. All the others leave it out. With Pa to Cm we haven't tested the coupling's effect on the formation energy against measurement, and it can differ much between functionals and between programs.", "The hull is built from a list of measured and predicted phases of these elements, in the same method. Most of those were relaxed by a learned potential and then loosely by DFT, which in a few left the potential's cell as it was.", "In our tests the cohesive energies of Th to Cm missed by up to 1 eV per atom.", "The density takes Pu's mass number as 244.", "A label such as Br1 counts that element's sites, in the structure's order.", "Our list of phases has no other structure of this formula, so none was compared.", "A partly filled 5f shell has several states in r²SCAN, and a calculation can end in one that is up to 0.1 eV per atom above the lowest, with another gap and another ranking of the magnetic orders.", "The moments on plutonium are the spins alone, without the orbital moment, which opposes the spin and is usually as large or larger. The real moments on plutonium, and their order, may be quite different, or they may vanish. With five 5f electrons plutonium's real moment is about 1 μB at most, and with six it is zero, so a larger spin here doesn't mean a larger real moment.", "Plutonium has no stable isotope, so this crystal is radioactive.", "Its gap is called direct or indirect in the zone of the magnetic cell, which is twice as large as the crystal's primitive cell and folds its bands. r²SCAN puts the filled 5f levels of plutonium too high and the empty ones too low, so the real gap may be much wider than r²SCAN's, as it was by 1.5 to 2 eV in our tests of three dioxides.", "r²SCAN+rVV10 can choose the wrong magnetic order, or give one to a crystal that really has none."], "values": {"formation_energy_eV_per_atom": -1.412, "energy_above_hull_meV_per_atom": 80, "cohesive_energy_eV_per_atom": 3.27, "band_gap_eV": 0.3, "gap_is_direct": true, "least_direct_gap_eV": 0.3, "density_g_per_cm3": 4.57, "volume_Å3_per_atom": 30.76, "magnetic_order": "antiferromagnetic", "kind_of_order_is_decided_in_this_method": true, "net_moment_μB_per_formula_unit": 0.0, "formation_energy_with_spin_orbit_eV_per_atom": -1.413, "band_gap_with_spin_orbit_eV": 0.33, "dimensions_of_bonding": 3, "is_polar": false, "nearest_neighbours_Å": {"Li–Br": 2.49, "Pu–Br": 2.73, "Sn–Br": 2.9}, "neighbours": {"Li": "4 Br (1 at 2.49, 2 at 2.51 and 1 at 2.62 Å) [LiBr₄, with angles of 99 to 130°]", "Pu": "6 Br (2 at 2.73, 2 at 2.76 and 2 at 2.83 Å) [PuBr₆ octahedron]", "Sn": "6 Br (2 at 2.90, 2 at 2.96 and 2 at 3.00 Å) [SnBr₆ octahedron, angles 80 to 100°]", "Br1": "1 Li at 2.62 Å, 1 Pu at 2.83 Å and 1 Sn at 3.00 Å", "Br2": "1 Pu at 2.76 Å and 1 Sn at 2.96 Å", "Br3": "1 Li at 2.51 Å and 1 Pu at 2.73 Å", "Br4": "2 Li at 2.49 and 2.51 Å (81° apart) and 1 Sn at 2.90 Å"}, "shortest_distances_of_other_pairs_Å": {"Li–Li": 3.24}, "lowest_mixture_of_other_formulas": [{"formula": "Li2SnBr6", "space_group": "P-31m", "share_of_atoms": 0.375, "formation_energy_eV_per_atom": -1.208, "structure_is_by_analogy": true}, {"formula": "PuBr3", "space_group": "C2/m", "share_of_atoms": 0.333, "formation_energy_eV_per_atom": -1.936, "structure_is_from": "the Materials Project"}, {"formula": "LiBr", "space_group": "Fm-3m", "share_of_atoms": 0.167, "formation_energy_eV_per_atom": -1.736, "structure_is_from": "the Materials Project"}, {"formula": "SnBr2", "space_group": "Pnma", "share_of_atoms": 0.125, "formation_energy_eV_per_atom": -0.832, "structure_is_from": "the Materials Project"}], "energy_above_that_mixture_meV_per_atom": 80}, "structure": {"cell": {"a": 6.701, "b": 6.872, "c": 8.595, "alpha": 72.61, "beta": 89.65, "gamma": 78.22}, "sites": [["Li", "2i", 0.4564, 0.3518, 0.6766], ["Pu", "1a", 0, 0, 0], ["Sn", "1b", 0, 0, 0.5], ["Br", "2i", 0.0919, 0.2662, 0.6998], ["Br", "2i", 0.1193, 0.2359, 0.178], ["Br", "2i", 0.3808, 0.75, 0.0403], ["Br", "2i", 0.4091, 0.7415, 0.5682]], "relaxed_in": "r²SCAN+rVV10", "before_relaxation": {"source": "a calculated one from the Alexandria database", "space_group": "P-1", "cell": {"a": 6.98, "b": 7.197, "c": 8.777, "alpha": 73, "beta": 89.9, "gamma": 77.84}, "sites": [["Li", "2i", 0.4582, 0.3499, 0.6745], ["Pu", "1a", 0, 0, 0], ["Sn", "1b", 0, 0, 0.5], ["Br", "2i", 0.1153, 0.2356, 0.7083], ["Br", "2i", 0.1226, 0.2145, 0.1824], ["Br", "2i", 0.3633, 0.7476, 0.0506], ["Br", "2i", 0.3897, 0.7296, 0.5654]]}}, "notes_on_the_results": {"notes": ["Through its 4 Br, Li shares an edge with 1 Li, and corners with 2 Pu and 3 Sn. Through its 6 Br, Pu shares edges with 2 Sn, and corners with 4 Li. Through its 6 Br, Sn shares edges with 2 Pu, and corners with 6 Li.", "The formation energy is relative to bcc Li, distorted δ-Pu (not its usual form, antiferromagnetic in r²SCAN+rVV10, unlike the real metal), grey Sn and solid Br₂.", "Spin–orbit coupling changes the gap by at most a third, and on average narrows the direct gaps by under a third of the least one, so the bands are taken not to be inverted by it.", "A run with spin–orbit coupling can settle in several states, so it was started both afresh and from the saved density of a run without the coupling. The start from the density gives the values with the coupling, since it ended 9 meV per Pu atom below the fresh start, which had a gap of 0.27 eV. These starts can't rule out a still lower state. Each run that read the density was on the DFT code, and its time includes a repeat of the run that saved it."]}, "run_times": {"relaxation_and_ground_state": ["The learned potential PET-OMat, first guess at the structure, which DFT may not use (12 atoms): 9 s on 4 vCPUs (AMD EPYC).", "r²SCAN+rVV10 single point, 19 runs (spin-polarised): from 23 s (12 atoms, 72 k-points, light settings) to 3.7 min (24 atoms, 60 k-points) on 16 vCPUs, summing to 28 min.", "r²SCAN+rVV10 relaxation (12 atoms, 48 k-points, spin-polarised, 7 steps): 5.0 min on 16 vCPUs (Intel Xeon).", "r²SCAN+rVV10 single point with band energies, 4 runs (24 atoms, spin-polarised): from 2.2 min (18 k-points, bands at 13 k-points) to 4.9 min (60 k-points, bands at 146 k-points) on 16 vCPUs (Intel Xeon), summing to 14 min.", "r²SCAN+rVV10+SOC single point with band energies, 4 runs (24 atoms, 18 k-points): from 8.6 min (bands at 13 k-points) to 79 min (with a search for the band edges over many further k-points) on 16 vCPUs (Intel Xeon), summing to 2.6 h.", "Together these used 54 vCPU-hours."]}}